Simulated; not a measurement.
{"formula": "Ti4V2In3N3", "space_group": "C2/c", "property": "Bader charges", "method": {"name": "r²SCAN, with Bader's analysis of the density", "program": "our DFT code", "known_error": "In our tests on over 100 crystals, our DFT code's and VASP's mean charges of an element differed by 0.01 e in the median, and by about 0.3 e at most, in perchlorates, where our DFT code's match a calculation with all the electrons."}, "notes": ["A Bader charge is not an oxidation state: in a salt it's usually smaller, and in an alloy it also counts how the atoms share the space.", "Our own script averages the atoms' charges, and gives any maximum of the density on a bond between two like atoms of a non-metal or metalloid to those atoms.", "Electrons between the atoms, as in an electride, count as an atom's unless the density has a maximum there.", "The remaining notes are on the crystal's structure and ground state.", "r²SCAN can give a metal moments that are too large, or that the real one lacks, and can choose the wrong order."], "values": {"mean_charges_e": {"Ti": 1.45, "V": 1.08, "In": -0.76, "N": -1.89}, "mean_basin_volumes_Å3": {"Ti": 10.1, "V": 11.1, "In": 23.7, "N": 11.4}}, "structure": {"cell": {"a": 9.172, "b": 5.291, "c": 14.15, "beta": 102.49}, "sites": [["Ti", "8f", 0.1098, 0.0864, 0.0792], ["Ti", "8f", 0.2251, 0.0807, 0.4207], ["V", "8f", 0.0554, 0.4183, 0.9227], ["In", "4e", 0, 0.909, 0.25], ["In", "8f", 0.1634, 0.4191, 0.2505], ["N", "4c", 0.25, 0.25, 0], ["N", "8f", 0.0843, 0.2485, 0.4998]], "relaxed_in": "r²SCAN", "starting_structure": "a calculated one from the Open Quantum Materials Database"}, "ground_state": {"method": "r²SCAN", "program": "our DFT code", "energy_above_hull_meV_per_atom": 50, "magnetic_order": "antiferromagnetic"}, "run_times": {"this_property": ["Our DFT code, r²SCAN single point with Bader charges (48 atoms, 144 k-points, spin-polarised): 12 min on 16 vCPUs (Intel Xeon)."]}}